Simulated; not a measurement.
{"material": "R-3m Y₂C(0001) on P4/mmm CuAu(101)", "family": "joints between two conductors", "design": {"substrate": "CuAu", "film": "Y2C", "fit": 1}, "method": "One abrupt interface between two stoichiometric slabs in vacuum, at 0 K, with the film strained to the substrate. Indices are on the axes of each space group's standard setting. Each crystal was relaxed beforehand in r²SCAN+rVV10 in VASP. The learned potential PET-MAD ranked its faces and endings, and with D3 chose the arrangement, and but for magnetic metals and some other magnets set the film's thinning and inner displacements and each slab's far face, which DFT holds as they are. r²SCAN+rVV10 in our DFT code (PAW, 480 eV, dipole correction) relaxed up to 6 Å on each side of the interface, and the same atoms of each slab alone, for up to three pairs of endings. The values are those of the pair with the highest work of separation less the cost of its two cuts, which is the potential's less what the bare slabs gain in DFT.", "check_against_measurements": {"summary": "The works were compared with published values for 30 pairs. The 6 pairs of solid elements, whose values rest on estimated surface energies, were 0.27 J/m² off (root mean square), but the 24 of a metal on a carbide, nitride or boride, mostly measured as liquid drops and then raised by 28% (the median by which the solid metals' calculated surface energies exceed their liquids' measured surface tensions), were 1.3 J/m² too high on average, and their differences hardly beat predicting none (1.15 against 1.26 J/m²). The work functions of 41 faces, nearly all of elements, were 0.31 eV off, and 0.11 eV too low on average. Works between other compounds, and the distance, are unchecked. About a fifth of the library was added after this comparison: most of its magnets, ordered alloys and semimetals, every crystal of over 24 atoms, and those with Pr, Nd or a noble gas.", "properties": {"work of separation": {"bar": "missed, with an error in a change of 1.18 J/m², against a bar of 0.45 and 1.44 for predicting no change", "least_change_taken_as_resolved": "1.45 J/m²"}, "contact potential": {"bar": "missed, with an error in a change of 0.41 eV, against a bar of 0.30 and 0.82 for predicting no change", "least_change_taken_as_resolved": "0.45 eV"}}}, "warnings": ["Nothing tests how far the two crystals would react in time, or whether this interface could be grown. Other faces, endings or oxygen contents can give very different values."], "caution": "Some of these results are doubtful; see the notes after them.", "substrate": {"formula": "CuAu", "space_group": "P4/mmm", "face": "(101)", "cells_in_the_ending": 1, "outer_planes_before_relaxing": "CuAu, CuAu at 2.2 Å", "on_the_relaxed_bare_face": "each element's outermost atom lies at a depth of 0.0 Å for Au and 0.1 Å for Cu", "bare_work_function_eV": 5.04}, "film": {"formula": "Y2C", "space_group": "R-3m", "face": "(0001)", "cells_in_the_ending": 1, "outer_planes_before_relaxing": "Y, C at 1.3 Å, Y at 2.7 Å", "on_the_relaxed_bare_face": "each element's outermost atom lies at a depth of 0.0 Å for Y and 1.2 Å for C", "note": "The lattice lengths are the unstrained crystal's, and the bare levels the strained film's.", "bare_work_function_eV": 4.0}, "fit": "8 cells of Y₂C(0001) on 7 of CuAu(101), with [4-510] along [2-1-2], in 91.0 Å² and 132 atoms; the film is strained by +2.6% and −1.7% in the plane and −0.1% along its normal", "values": {"work_of_separation_J_per_m2": 3.08, "shortest_distance_across_A": 2.81, "contact_potential_eV": -1.04}, "standard_errors": {}, "definitions": {"work_of_separation_J_per_m2": "The energy to part the interface into two relaxed slabs, with the film still strained.", "shortest_distance_across_A": "The shortest distance between an atom of the substrate and one of the film.", "contact_potential_eV": "The film's work function less the substrate's, on the bare faces that join."}, "search": ["the learned potential PET-MAD, with D3's dispersion, relaxed 32 placings, and has a work of separation of 3.04 J/m² for this one", "CuAu ends, before relaxing and in one cell of its face, in CuAu, CuAu at 2.2 Å", "Y₂C ends, before relaxing and in one cell of its face, in Y, C at 1.3 Å, Y at 2.7 Å", "CuAu's (101) is (111) on the fcc-like axes that are often used for it"], "other_endings": [], "bonding": "shortest distance across 2.81 Å (Y–Au, the film's atom first); contacts within 1.17 times their covalent radii and 0.7 Å of both atoms' shortest: Y–Au 17.6 per nm² at 2.81–3.47 Å, Y–Cu 11.0 per nm² at 2.90–3.45 Å", "structure": {"cell_A": [[2.898, 8.976, 0.0], [-8.694, 4.488, 0.0], [0.0, 0.0, 35.84]], "symbols": "Cu Au Cu Au Cu Au Cu Au Cu Au Cu Au Cu Au Cu Au Cu Au Cu Au Cu Au Cu Au Cu Au Cu Au Cu Au Cu Au Cu Au Cu Au Cu Au Cu Au Cu Au Cu Au Cu Au Cu Au Cu Au Cu Au Cu Au Cu Au Cu Au Cu Au Cu Au Cu Au Cu Au Cu Au Cu Au Cu Au Cu Au Cu Au Cu Au Cu Au Cu Au Cu Au Y C Y Y C Y Y C Y Y C Y Y C Y Y C Y Y C Y Y C Y Y C Y Y C Y Y C Y Y C Y Y C Y Y C Y Y C Y Y C Y", "substrate_atoms": 84, "positions_from_the_learned_potential_A": [[-5.8, 8.42, 6.78], [-4.35, 6.15, 6.69], [-5.8, 5.9, 8.91], [-4.35, 8.14, 8.97], [-5.8, 7.85, 11.15], [-4.35, 5.61, 11.15], [-5.82, 5.2, 13.33], [-4.35, 7.43, 13.36], [-5.83, 7.09, 15.63], [-4.36, 4.9, 15.5], [-5.9, 4.41, 17.64], [-4.35, 6.66, 17.9], [-5.8, 12.91, 6.78], [-4.35, 10.64, 6.69], [-5.8, 10.39, 8.91], [-4.35, 12.63, 8.97], [-5.8, 12.34, 11.15], [-4.35, 10.09, 11.15], [-5.83, 9.7, 13.33], [-4.38, 11.95, 13.33], [-5.85, 11.59, 15.56], [-4.33, 9.31, 15.45], [-5.68, 8.82, 17.67], [-4.29, 11.1, 17.63], [-2.9, 8.42, 6.78], [-1.45, 6.15, 6.69], [-2.9, 5.9, 8.91], [-1.45, 8.14, 8.97], [-2.9, 7.85, 11.15], [-1.45, 5.61, 11.15], [-2.87, 5.22, 13.35], [-1.44, 7.45, 13.38], [-2.86, 7.11, 15.64], [-1.43, 4.91, 15.59], [-2.98, 4.47, 17.71], [-1.41, 6.69, 18.04], [-5.8, 3.94, 6.78], [-1.45, 10.64, 6.69], [-2.9, 10.39, 8.91], [-4.35, 3.65, 8.97], [-5.8, 3.36, 11.15], [-1.45, 10.09, 11.15], [-2.88, 9.71, 13.31], [-4.32, 2.99, 13.32], [-2.91, 11.61, 15.43], [-1.39, 9.36, 15.49], [-2.8, 8.91, 17.64], [-4.4, 2.28, 17.65], [-0.0, 3.94, 6.78], [-7.25, 6.15, 6.69], [-0.0, 1.41, 8.91], [-7.24, 8.14, 8.97], [-0.0, 3.36, 11.15], [-7.24, 5.61, 11.15], [-0.03, 0.73, 13.34], [-7.25, 7.45, 13.38], [-0.02, 2.64, 15.67], [-7.3, 4.89, 15.52], [-5.82, 13.32, 17.79], [-7.29, 6.63, 17.99], [-0.0, 8.42, 6.78], [1.45, 6.15, 6.69], [-0.0, 5.9, 8.91], [1.45, 8.14, 8.97], [-0.0, 7.85, 11.15], [1.45, 5.61, 11.15], [0.01, 5.22, 13.36], [1.42, 7.46, 13.37], [0.04, 7.11, 15.71], [1.44, 4.85, 15.57], [-0.01, 4.39, 17.81], [1.59, 6.51, 17.99], [-2.9, 3.94, 6.78], [-1.45, 1.67, 6.69], [-0.0, 10.39, 8.91], [-1.45, 3.65, 8.97], [-2.9, 3.36, 11.15], [-1.45, 1.12, 11.15], [0.03, 9.72, 13.33], [-1.42, 2.99, 13.36], [-2.85, 2.66, 15.54], [1.45, 9.38, 15.6], [0.02, 8.92, 17.8], [-1.56, 2.27, 17.97], [-3.23, 8.02, 29.15], [-5.17, 7.28, 27.87], [-4.92, 9.33, 26.48], [-5.14, 7.29, 23.03], [-4.93, 9.34, 21.7], [-3.19, 8.0, 20.33], [0.39, 7.46, 29.15], [-1.55, 6.71, 27.87], [-1.3, 8.77, 26.48], [-1.54, 6.7, 23.05], [-1.31, 8.78, 21.76], [0.37, 7.47, 20.41], [-5.41, 5.22, 29.15], [-7.34, 4.47, 27.87], [-7.09, 6.53, 26.48], [-7.3, 4.47, 23.07], [-7.07, 6.54, 21.77], [-5.4, 5.24, 20.34], [-1.78, 4.66, 29.15], [-3.72, 3.91, 27.87], [-3.47, 5.96, 26.48], [-3.7, 3.92, 23.04], [-3.47, 5.97, 21.73], [-1.74, 4.64, 20.33], [-6.86, 8.58, 29.15], [-0.1, 3.35, 27.87], [0.15, 5.4, 26.48], [-0.07, 3.35, 23.06], [0.14, 5.4, 21.76], [-6.86, 8.6, 20.32], [-1.06, 10.83, 29.15], [-2.99, 10.08, 27.87], [-5.64, 3.16, 26.48], [-2.99, 10.08, 23.03], [-5.64, 3.16, 21.72], [-1.01, 10.81, 20.4], [-0.34, 1.29, 29.15], [0.63, 9.52, 27.87], [-2.02, 2.6, 26.48], [0.64, 9.52, 23.09], [-2.01, 2.6, 21.78], [-0.3, 1.29, 20.41], [-4.68, 11.39, 29.15], [-6.62, 10.64, 27.87], [2.32, 8.21, 26.48], [-6.61, 10.62, 23.06], [2.32, 8.21, 21.8], [-4.72, 11.41, 20.4]], "relaxed_positions_A": [[-5.8, 8.42, 6.78], [-4.35, 6.15, 6.69], [-5.8, 5.9, 8.91], [-4.35, 8.14, 8.97], [-5.8, 7.85, 11.15], [-4.35, 5.61, 11.15], [-5.82, 5.16, 13.32], [-4.35, 7.39, 13.38], [-5.84, 7.09, 15.64], [-4.37, 4.89, 15.48], [-5.9, 4.37, 17.62], [-4.37, 6.62, 17.89], [-5.8, 12.91, 6.78], [-4.35, 10.64, 6.69], [-5.8, 10.39, 8.91], [-4.35, 12.63, 8.97], [-5.8, 12.34, 11.15], [-4.35, 10.09, 11.15], [-5.83, 9.65, 13.31], [-4.38, 11.91, 13.34], [-5.85, 11.58, 15.56], [-4.34, 9.31, 15.43], [-5.69, 8.8, 17.65], [-4.31, 11.07, 17.64], [-2.9, 8.42, 6.78], [-1.45, 6.15, 6.69], [-2.9, 5.9, 8.91], [-1.45, 8.14, 8.97], [-2.9, 7.85, 11.15], [-1.45, 5.61, 11.15], [-2.87, 5.18, 13.34], [-1.44, 7.41, 13.39], [-2.88, 7.1, 15.63], [-1.44, 4.89, 15.56], [-3.01, 4.42, 17.69], [-1.44, 6.66, 18.0], [-5.8, 3.94, 6.78], [-1.45, 10.64, 6.69], [-2.9, 10.39, 8.91], [-4.35, 3.65, 8.97], [-5.8, 3.36, 11.15], [-1.45, 10.09, 11.15], [-2.88, 9.67, 13.3], [-4.33, 2.94, 13.34], [-2.92, 11.6, 15.45], [-1.41, 9.35, 15.47], [-2.84, 8.87, 17.6], [-4.43, 2.23, 17.66], [-0.0, 3.94, 6.78], [-7.25, 6.15, 6.69], [-0.0, 1.41, 8.91], [-7.24, 8.14, 8.97], [0.0, 3.36, 11.15], [-7.24, 5.61, 11.15], [-0.03, 0.68, 13.32], [-7.25, 7.39, 13.4], [-0.04, 2.63, 15.68], [-7.31, 4.88, 15.5], [-5.85, 13.28, 17.74], [-7.31, 6.59, 17.97], [-0.0, 8.42, 6.78], [1.45, 6.15, 6.69], [-0.0, 5.9, 8.91], [1.45, 8.14, 8.97], [0.0, 7.85, 11.15], [1.45, 5.61, 11.15], [0.01, 5.17, 13.34], [1.42, 7.42, 13.38], [0.03, 7.1, 15.69], [1.44, 4.83, 15.54], [-0.02, 4.36, 17.77], [1.56, 6.49, 17.95], [-2.9, 3.94, 6.78], [-1.45, 1.67, 6.69], [-0.0, 10.39, 8.91], [-1.45, 3.65, 8.97], [-2.9, 3.36, 11.15], [-1.45, 1.12, 11.15], [0.03, 9.67, 13.31], [-1.43, 2.94, 13.38], [-2.87, 2.65, 15.55], [1.44, 9.36, 15.56], [-0.01, 8.89, 17.75], [-1.59, 2.22, 17.94], [-3.33, 8.05, 29.09], [-5.27, 7.3, 27.81], [-5.02, 9.36, 26.42], [-5.15, 7.28, 23.03], [-4.92, 9.32, 21.67], [-3.22, 7.99, 20.34], [0.29, 7.49, 29.09], [-1.65, 6.74, 27.81], [-1.4, 8.8, 26.42], [-1.54, 6.7, 23.05], [-1.3, 8.77, 21.72], [0.37, 7.45, 20.39], [-5.51, 5.24, 29.09], [-7.44, 4.5, 27.81], [-7.19, 6.55, 26.42], [-7.31, 4.47, 23.07], [-7.08, 6.52, 21.74], [-5.41, 5.23, 20.35], [-1.88, 4.68, 29.09], [-3.82, 3.94, 27.81], [-3.57, 5.99, 26.42], [-3.7, 3.91, 23.04], [-3.47, 5.96, 21.7], [-1.76, 4.64, 20.33], [-6.96, 8.61, 29.09], [-0.2, 3.37, 27.81], [0.05, 5.43, 26.42], [-0.08, 3.35, 23.06], [0.14, 5.38, 21.72], [-6.87, 8.58, 20.32], [-1.16, 10.85, 29.09], [-3.09, 10.11, 27.81], [-5.74, 3.19, 26.42], [-2.99, 10.07, 23.04], [-5.64, 3.15, 21.69], [-1.01, 10.81, 20.4], [-0.44, 1.32, 29.09], [0.53, 9.54, 27.81], [-2.12, 2.62, 26.42], [0.64, 9.51, 23.09], [-2.01, 2.59, 21.75], [-0.32, 1.28, 20.41], [-4.78, 11.41, 29.09], [-6.72, 10.67, 27.81], [2.23, 8.23, 26.42], [-6.61, 10.62, 23.06], [2.33, 8.2, 21.75], [-4.72, 11.4, 20.4]], "largest_force_eV_per_A": 0.017}, "notes_on_the_results": {"warnings": ["The calculated cell of CuAu differs in shape from its measured one by over 5%, so the fit and the strains may not be the real crystal's."]}, "run_times": ["structure search with the learned potential PET-MAD and D3 (132 atoms): 133 s on 16 vCPUs (AMD EPYC).", "r²SCAN+rVV10 relaxation of a slab in our DFT code, 2 runs (48 to 132 atoms): 177 to 1,979 s each on 16 vCPUs (AMD EPYC).", "r²SCAN+rVV10 single point of a slab in our DFT code, 2 runs (48 to 132 atoms): 98 to 1,556 s each on 16 vCPUs (AMD EPYC).", "r²SCAN+rVV10 relaxation of a slab in our DFT code (84 atoms): 230 s on 16 vCPUs (Intel Xeon).", "r²SCAN+rVV10 single point of a slab in our DFT code (84 atoms): 192 s on 16 vCPUs (AMD EPYC)."]}